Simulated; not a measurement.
{"formula": "Y2HfTaN4", "space_group": "P2/m", "property": "relaxed structure and formation energy", "method": {"name": "r²SCAN", "program": "dft", "known_error": "On compounds other than oxides and halides in our tests, it missed measured formation enthalpies by 0.06 eV per atom and volumes by 1.6% on average. Its competing phases and elements may have used any of our builds. Put on one zero, their energies agreed within 0.13 meV per atom in nine of ten, but about one magnetic run in fifty ended in another state."}, "notes": ["A learned potential took the relaxation's first steps, and DFT finished it. No distortion of lower symmetry was looked for, except any that an order of spins or orbitals brings, so the crystal may be unstable against one.", "The values with spin–orbit coupling rest on a further run, with no atom moved. All the others leave it out.", "The hull is built from a list of measured and predicted phases of these elements, in the same method. Most of those were relaxed by a learned potential and then loosely by DFT, which in a few left the potential's cell as it was.", "In our tests the cohesive energies of 22 transition metals missed by 0.4 eV per atom on average, and a compound carries its elements' errors in proportion.", "The states at the Fermi level are averaged over about 0.1 eV.", "A label such as Y1 counts that element's sites, in the structure's order.", "Our list of phases has no other structure of this formula, so none was compared."], "structure": {"cell": {"a": 5.651, "b": 3.261, "c": 5.744, "beta": 109.15}, "sites": [["Y", "1a", 0, 0, 0], ["Y", "1e", 0.5, 0.5, 0], ["Hf", "1f", 0, 0.5, 0.5], ["Ta", "1g", 0.5, 0, 0.5], ["N", "2m", 0.2444, 0, 0.7232], ["N", "2n", 0.2623, 0.5, 0.2777]], "relaxed_in": "r²SCAN", "before_relaxation": {"source": "a calculated one from the Alexandria database", "space_group": "P2/m", "cell": {"a": 5.681, "b": 3.273, "c": 5.772, "beta": 109.13}, "sites": [["Y", "1a", 0, 0, 0], ["Y", "1e", 0.5, 0.5, 0], ["Hf", "1f", 0, 0.5, 0.5], ["Ta", "1g", 0.5, 0, 0.5], ["N", "2m", 0.2429, 0, 0.7228], ["N", "2n", 0.2626, 0.5, 0.2792]]}}, "values": {"formation_energy_eV_per_atom": -1.758, "energy_above_hull_meV_per_atom": 66, "cohesive_energy_eV_per_atom": 6.97, "band_gap_eV": 0.0, "states_at_fermi_level_per_eV_per_atom": 0.27, "unenhanced_sommerfeld_coefficient_mJ_per_K2_per_mol_of_atoms": 0.64, "density_g_per_cm3": 9.85, "volume_Å3_per_atom": 12.5, "magnetic_order": "none", "formation_energy_with_spin_orbit_eV_per_atom": -1.754, "band_gap_with_spin_orbit_eV": 0.0, "states_at_fermi_level_with_spin_orbit_per_eV_per_atom": 0.28, "dimensions_of_bonding": 3, "is_polar": false, "nearest_neighbours_Å": {"Ta–N": 2.22, "Hf–N": 2.25, "Y–N": 2.4}, "neighbours": {"Y1": "6 N at 2.42 Å, 6 Y at 3.26 Å, 4 Hf at 3.30 Å and 2 Ta at 3.30 Å [YN₆ octahedron, angles 85 to 95°]", "Y2": "6 N at 2.40 Å, 6 Y at 3.26 Å, 4 Ta at 3.30 Å and 2 Hf at 3.30 Å [YN₆ octahedron, angles 85 to 95°]", "Hf": "6 N at 2.25 Å, 2 Hf at 3.26 Å, 4 Ta at 3.26 Å and 6 Y at 3.30 Å [HfN₆ octahedron, angles 86 to 94°]", "Ta": "6 N (2 at 2.22 and 4 at 2.23 Å), 2 Ta at 3.26 Å, 4 Hf at 3.26 Å and 6 Y at 3.30 Å [TaN₆ octahedron, angles 86 to 94°]", "N1": "1 Ta at 2.22 Å, 2 Hf at 2.25 Å and 3 Y (2 at 2.40 and 1 at 2.42 Å)", "N2": "2 Ta at 2.23 Å, 1 Hf at 2.25 Å and 3 Y (1 at 2.40 and 2 at 2.42 Å)"}, "lowest_mixture_of_other_formulas": [{"formula": "YHfN2", "space_group": "R-3m", "share_of_atoms": 0.375, "formation_energy_eV_per_atom": -1.979, "structure_is_from": "Alexandria"}, {"formula": "Y5HfN6", "space_group": "C2/m", "share_of_atoms": 0.375, "formation_energy_eV_per_atom": -1.98, "structure_is_from": "Alexandria"}, {"formula": "TaN", "space_group": "P-62m", "share_of_atoms": 0.25, "formation_energy_eV_per_atom": -1.359, "structure_is_from": "the Materials Project"}], "energy_above_that_mixture_meV_per_atom": 66}, "notes_on_the_results": {"notes": ["Through its 6 N, Y1 shares edges with 6 Y, 4 Hf and 2 Ta, and corners with 6 Ta. Through its 6 N, Y2 shares edges with 6 Y, 2 Hf and 4 Ta, and corners with 6 Hf. Through its 6 N, Hf shares edges with 6 Y, 2 Hf and 4 Ta, and corners with 6 Y. Through its 6 N, Ta shares edges with 6 Y, 4 Hf and 2 Ta, and corners with 6 Y.", "The formation energy is relative to hcp Y (ferromagnetic in r²SCAN, unlike the real metal; the moments lower that metal by about 40 meV per Y atom), hcp Hf, bcc Ta and N₂ molecules.", "No lower state came from starting with parallel or opposed spins. The first, coarse run had moments, which died in the relaxation."]}, "run_times": {"relaxation_and_ground_state": ["The learned potential PET-MAD, first guess at the structure, which DFT may not use (8 atoms): 17 s on 4 vCPUs (AMD EPYC).", "r²SCAN single point, 8 runs (8 atoms): from 12 s (336 k-points, light settings) to 19 s (336 k-points, spin-polarised, light settings) on 4 vCPUs (AMD EPYC), summing to 2.0 min.", "r²SCAN single point, 6 runs: from 8 s (8 atoms, 864 k-points) to 17 s (16 atoms, 168 k-points, spin-polarised, light settings) on 16 vCPUs (AMD EPYC), summing to 73 s.", "r²SCAN relaxation, 3 runs (8 atoms): from 8 s (384 k-points, spin-polarised, 5 steps) to 15 s (864 k-points, 4 steps) on 16 vCPUs (AMD EPYC), summing to 35 s.", "r²SCAN single point with band energies (8 atoms, 420 k-points, bands at 540 k-points): 13 s on 16 vCPUs (AMD EPYC).", "r²SCAN single point with density of states (8 atoms, 225 k-points, 1,800-point k-mesh for the density of states): 10 s on 16 vCPUs (AMD EPYC).", "r²SCAN+SOC single point with density of states (8 atoms, 225 k-points, 1,800-point k-mesh for the density of states): 28 s on 16 vCPUs (AMD EPYC).", "Together these used 51 vCPU-minutes."]}}